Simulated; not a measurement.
{"formula": "RuGe", "space_group": "P2_13", "property": "point defect", "of": {"defect": "In on Ge's site"}, "method": {"name": "r²SCAN supercell at one k-point, searched from several starting structures in PBEsol, corrected for its size, and set against HSE06's band edges", "program": "VASP 6.6.1, with our DFT code for the band edges and the permittivity, and pydefect 0.10.1 for the correction", "known_error": "Twenty-four acceptors' levels were 0.26 eV from measured ones on average, and mostly too deep; formation energies were 0.5 eV off for Schottky and Frenkel pairs, nearly all in halides, and a like calculation of neutral oxygen vacancies was 0.8 eV off."}, "notes": ["This method can miss carriers that trap themselves on low-spin Co in its oxides, so it may miss one on Ru here, and a shallow level may in truth be deep.", "Only the nearest neighbours are listed, so longer bonds may be left out.", "The remaining notes are on the crystal's structure and ground state.", "In an intermetallic compound, boride, carbide or silicide of a transition metal, the gap in r²SCAN can be too wide as well as too narrow."], "caution": "Some of these results are doubtful; see the notes after them.", "structure": {"cell": {"a": 4.854}, "sites": [["Ru", "4a", 0.3727, 0.3727, 0.3727], ["Ge", "4a", 0.6639, 0.6639, 0.6639]], "relaxed_in": "r²SCAN", "starting_structure": "a calculated one from the Materials Project"}, "values": {"host_band_gap_eV": 0.61, "stable_charges": [0, -1], "transition_levels": [{"charges": "0/-1", "above_valence_band_eV": 0.01, "below_conduction_band_eV": 0.6, "kind": "shallow acceptor"}], "formation_energy_with_fermi_level_at_valence_band_top_eV": {"0": 1.1, "-1": 1.11}, "formation_energy_with_fermi_level_in_mid_gap_eV": 0.81, "growth_for_these_energies": {"favours_the_defect": "most", "chemical_potentials_from_elements_at_0_K_eV": {"In": -0.32, "Ge": -0.54}, "in_equilibrium_with": ["the phases into which the crystal would decompose, in its place", "elemental Ru", "solid RuIn₃ from the Materials Project"]}}, "ground_state": {"method": "r²SCAN", "program": "our DFT code", "energy_above_hull_meV_per_atom": 7, "magnetic_order": "none"}, "notes_on_the_results": {"notes": ["Charges from +1 to −1 were calculated, in a supercell of 64 atoms whose images lie 9.7 Å apart. There, at one mean-value k-point, away from Γ, VASP relaxed six defect structures with PBEsol, and then, with r²SCAN, the best at each charge that the defect held. A relaxation stops, often at its first step in the second functional, once it is predicted to gain under 4 meV more in the first or 8 meV in the second, and that gain is counted. One that runs out of steps may have up to 50 meV left. The size correction (after Kumagai and Oba) uses a static permittivity of 54, from our DFT code's perturbation theory with r²SCAN. That functional gives this crystal a direct gap of only 0.29 eV, so the permittivity is a rough one, from a coarse k-mesh that avoids the points of high symmetry.", "Aligned by the mean electrostatic potential, HSE06's valence-band top lies 0.24 eV below r²SCAN's, and its conduction-band bottom 0.19 eV above r²SCAN's, whose gap is 0.19 eV with the supercell's settings. Unless it is said below, a deep level stays put while those edges move, so its depth changes by that edge's shift.", "The level (0/−1) is shallow: no deeper state of its hole was found by a search that began in PBEsol, and a hydrogen-like model with a calculated band mass of 1.7 free-electron masses binds it by under 0.01 eV.", "At a charge of −1, it has 7 Ru at 2.59 to 2.83 Å and 6 Ge at 3.01 Å, where Ge had 7 Ru at 2.45 to 2.80 Å and 6 Ge at 3.02 Å.", "These energies put the crystal 7 meV per atom above its competing phases of other formulas, which is within the functional's error, so it is taken as level with them, which narrows the chemical potentials' range or fixes them.", "The remaining notes are on the crystal's structure and ground state.", "Learned potentials relaxed some other structures of this formula and put them higher, and DFT didn't calculate them, so one may still be lower."]}, "run_times": {"this_property": ["Our DFT code, r²SCAN single point (8 atoms, 5×5×5 k-mesh): 4 s on 4 vCPUs (AMD EPYC 9R45).", "Our DFT code, HSE06 single point with band energies, 4 runs (8 atoms, 128 k-points): from 33 s (bands at 2 k-points) to 2.5 min (bands at 15 k-points) on 16 vCPUs (AMD EPYC), summing to 7.3 min.", "Our DFT code, r²SCAN single point with band energies (8 atoms, 250 k-points, bands at 4 k-points): 8 s on 4 vCPUs (AMD EPYC).", "Our DFT code, r²SCAN DFPT permittivity and Born charges with their ground state (8 atoms, 5×5×5 k-mesh): 4.9 min on 4 vCPUs (AMD EPYC).", "Our DFT code, r²SCAN DFPT Γ-point phonons with their ground state (8 atoms, 5×5×5 k-mesh): 17 min on 4 vCPUs (AMD EPYC).", "pydefect, finite-size charge corrections, 5 runs: 2 to 3 s each on 4 vCPUs (AMD EPYC), summing to 11 s.", "Its runs, timed or not, include those on the perfect crystal, and any on an element, but not those behind its hull of competing phases."]}}